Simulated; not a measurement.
{"step": "H in the N vacancy → the vacancy + H on a nearby anion, in a cell of charge +2", "site": "a vacancy of N", "place": "0.7 Å into the GaN from interface 2, the N face, (000-1), of GaN under SiO₂", "stack": "SiO₂ on the polar faces of GaN", "series": ["the reactions of one N vacancy (at N11, a vacancy of N) in a stack of SiO₂ on the polar faces of GaN, by the reagent"], "model": "The clean cell has 266 atoms and is 11.5 × 11.5 Å in the plane. It repeats 12 Å of GaN and 13 Å of amorphous SiO₂, with no vacuum. In the plane the GaN has r²SCAN's lattice constant (a = 3.184 Å). The film is one small, fully bonded network of about 2.3 g/cm³, which stands in for the glass. Interface 1 has 12 Ga–O bonds to the film. Interface 2 has seven N–Si and four N–Ga bonds to the film, with four Ga atoms in the film beside it. Both faces' bonding was chosen by counting electrons, to fill every bond and to offset the crystal's polarisation. The cell has one threefold Ga atom and three threefold O atoms. The cell is one of 48 networks that were annealed by switching bonds under a model of springs, with six H atoms on chosen sorts of site. The learned potential PET-MAD relaxed the lowest, and r²SCAN chose among eight for a low energy, a clean gap, a small field in the channel and a usual density. The cell was aged until 47 anneals and pushes with PET-MAD proposed nothing that r²SCAN put 0.01 eV lower. r²SCAN then relaxed its atoms and its period. A real interface has many local structures, and this is only one.", "method": "Plane-wave PAW DFT in our DFT code, with waves that fade out about a cutoff of 510 eV and end at 561, the one k-point (¼, ¼, ¼) and 0.01 eV of Gaussian smearing. A model of springs sketched routes for this step, with its possible partners and the sides from which they meet. A learned potential followed those, and proposed 4 routes. The meta-GGA r²SCAN took a single point at each one's top, and relaxed the ends of each, with all atoms free in a fixed lattice. It ran a climbing-image nudged elastic band of five inner images on 1 of them. That path dipped under an end, so it was run again from the dip. The screened hybrid HSE06 then relaxed that route's ends and band again. The values in the double range-separated hybrid HISS are single points on HSE06's structures. A charge's periodic images are removed by this study's own solution of Komsa and Pasquarello's model for layered dielectrics. A band edge is the bulk's in the same functional, lined up by the potential in its layer. Every functional's start, top and end were solved with a search for lower electronic states. This is one step at one site of one model, and another mechanism can be lower. The energies have no vibrations, tunnelling or temperature.", "known_errors": "Against 10 measured activation energies of H₂'s reaction with dangling bonds and of the H's loss, with zero-point terms, HSE06 was 0.35 eV off on average (16% of their size). That missed our marks, but beat predicting no change between like cases. The others' mean misses were: HISS 0.36 eV (17%), r²SCAN 0.39 eV (18%). At the Si and Ge of a channel, its barriers counted from H₂ in the gas were on average 0.33 eV too low (21%), and its energies to free an H atom 0.48 eV too high (18%). Some of the measured barriers count from H₂ dissolved in the oxide, which could move that first error by 0.1 eV (6%) either way. Those are all in Si, SiGe, SiC or SiO₂, and no other material's, passivant's or step's energy was checked. In 162 cases drawn at random, a wider search from another seed found a top over 0.1 eV lower in r²SCAN for 11, by up to 1.05 eV (65% of its barrier). In 124 cases, VASP's r²SCAN barrier on the same structures differed by 0.01 eV on average (0.9%).", "notes": ["In HSE06 and r²SCAN an atom over 5 Å away moves by over 0.4 Å between the ends, so the energies may include a change in the stack itself."], "conventions": "The reaction energy is the end's less the start's. Each is this route's own local minimum, with the reactants or the products side by side, and their lowest form can lie well under it. Atoms keep their numbers in the clean stack, but for added ones and the site's own H, which follow those, and z runs across the layers. Each near atom is given in one periodic image, so a bond may cross the cell's edge. An IAO charge is an atom's charge in our DFT code's intrinsic atomic orbitals. This thin cell's gap is wider than the bulk's, so it can hold a carrier on atoms that it would leave in a thick layer.", "bonds_in_HSE06": {"broken": ["N8–Ga169", "Ga23–H267", "Si206–H267"], "formed": ["N8–H267", "Ga23–Si206"]}, "barrier_eV": {"HSE06": 1.47, "HISS": 1.62, "r²SCAN": 1.54}, "reverse_barrier_eV": {"HSE06": 1.97, "HISS": 2.11, "r²SCAN": 1.87}, "reaction_energy_eV": {"HSE06": -0.49, "HISS": -0.48, "r²SCAN": -0.33}, "agreement_of_the_functionals": {"spread_of_the_barrier": "0.15 eV, or 10% of HSE06's barrier", "all_give_the_reaction_energy_one_sign": true}, "paths": {"HSE06": {"distance_along_it_angstrom": [0.0, 0.85, 1.85, 2.68, 3.76, 4.9, 6.03], "uncorrected_energy_eV": [0.0, 0.33, 0.46, 1.46, 0.14, -0.46, -0.56], "lengths_angstrom": {"N8–Ga169": [2.05, 2.02, 2.02, 2.11, 2.8, 3.1, 3.18], "N8–H267": [2.74, 2.45, 2.06, 1.34, 1.01, 1.01, 1.01], "Ga23–Si206": [3.0, 2.93, 2.88, 2.52, 2.33, 2.43, 2.45], "Ga23–H267": [1.74, 1.66, 1.63, 1.66, 2.17, 2.35, 2.37], "Si206–H267": [1.63, 1.56, 1.46, 1.74, 2.44, 2.78, 2.83], "O251–H267": [2.45, 2.39, 2.23, 2.17, 2.19, 2.3, 2.3]}}, "r²SCAN": {"distance_along_it_angstrom": [0.0, 0.84, 1.71, 2.62, 3.72, 4.73, 5.91], "uncorrected_energy_eV": [0.0, 0.34, 0.49, 1.53, 0.3, -0.26, -0.39], "lengths_angstrom": {"N8–Ga169": [2.05, 2.02, 2.01, 2.1, 2.78, 3.08, 3.15], "N8–H267": [2.74, 2.47, 2.13, 1.35, 1.01, 1.01, 1.01], "Ga23–Si206": [3.0, 2.93, 2.9, 2.52, 2.33, 2.42, 2.44], "Ga23–H267": [1.73, 1.65, 1.62, 1.65, 2.2, 2.35, 2.38], "Si206–H267": [1.63, 1.56, 1.47, 1.75, 2.44, 2.77, 2.83], "O251–H267": [2.45, 2.41, 2.27, 2.17, 2.17, 2.29, 2.29]}}}, "hydrogen's_vibrations_in_r²SCAN": {"moving_atoms_with_all_others_held": ["H267"], "harmonic_modes_per_cm": {"start": [820, 1061, 1776], "top": ["1214i", 938, 1767], "end": [857, 1005, 3436]}, "zero_point_energy_to_add_eV": {"barrier": {"H": -0.059, "D": -0.042}, "reverse_barrier": {"H": -0.161, "D": -0.114}, "reaction_energy": {"H": 0.102, "D": 0.072}}}, "rates": {"about": "Estimates as (kT/h) exp(−barrier/kT), with any zero-point term above, and with no entropy or tunnelling. They are for atoms that already lie as at that end, so the supply of a reactant isn't in them. A barrier under 0.15 eV has none, nor has a path with no top between its ends, or an end that is held or that lies over a dip. The isotope ratio is from the harmonic partition functions of the modes above. An error of 0.1 eV is a factor of 18 at 125 °C, and of 6 at 400 °C.", "forward at 125 °C": {"log10_per_second": {"HSE06": -4.9, "HISS": -6.8, "r²SCAN": -5.8}, "spread_in_decades": 1.9, "rate_over_that_with_D_for_every_moving_H": 1.8}, "forward at 400 °C": {"log10_per_second": {"HSE06": 2.6, "HISS": 1.5, "r²SCAN": 2.1}, "spread_in_decades": 1.1, "rate_over_that_with_D_for_every_moving_H": 1.5}, "reverse at 125 °C": {"log10_per_second": {"HSE06": -10.0, "HISS": -11.8, "r²SCAN": -8.7}, "spread_in_decades": 3.1, "rate_over_that_with_D_for_every_moving_H": 4.2}, "reverse at 400 °C": {"log10_per_second": {"HSE06": -0.4, "HISS": -1.4, "r²SCAN": 0.4}, "spread_in_decades": 1.8, "rate_over_that_with_D_for_every_moving_H": 2.5}}, "electrons_in_HSE06": {"gap of GaN, eV": 3.21, "start": {"iao_charges": {"H267": -0.22, "Si206": 1.72, "Ga24": 0.9, "Ga27": 0.91, "Ga23": 0.8, "O251": -0.85}, "localised orbitals over the valence edge of GaN": [{"eV": 2.8, "spin": "both", "filling": 0.0, "largest_shares": {"Ga27": 0.21, "H267": 0.14, "Ga24": 0.07, "N42": 0.07}}]}, "top": {"iao_charges": {"H267": 0.15, "Si206": 1.47, "Ga24": 0.9, "Ga27": 0.91, "Ga23": 0.66, "O251": -0.86}, "localised orbitals over the valence edge of GaN": [{"eV": -0.52, "spin": "both", "filling": 1.0, "largest_shares": {"N8": 0.21, "H267": 0.15, "Si206": 0.11, "Ga23": 0.08}}]}, "end": {"iao_charges": {"H267": 0.29, "Si206": 1.48, "Ga24": 0.87, "Ga27": 0.88, "Ga23": 0.46, "O251": -0.88}, "localised orbitals over the valence edge of GaN": [{"eV": -0.89, "spin": "both", "filling": 1.0, "largest_shares": {"Ga23": 0.1, "Si206": 0.1, "N5": 0.05, "O261": 0.05}}, {"eV": 2.77, "spin": "both", "filling": 0.0, "largest_shares": {"Ga27": 0.29, "Si206": 0.08, "N42": 0.07, "Ga23": 0.06}}]}}, "ends_in_HSE06": {"start": [{"atom": "H267", "bonds_angstrom": {"Si206": 1.63, "Ga23": 1.738}, "bond_angles_degrees": [126.2]}, {"atom": "Si206", "bonds_angstrom": {"O246": 1.579, "O160": 1.582, "O251": 1.593, "H267": 1.63}, "bond_angles_degrees": [87.6, 98.9, 108.2, 109.8, 118.6, 125.7]}, {"atom": "Ga24", "bonds_angstrom": {"N12": 1.892, "N6": 1.932, "N39": 1.979, "O160": 2.161}, "bond_angles_degrees": [76.3, 94.9, 109.0, 114.2, 121.8, 138.0]}, {"atom": "Ga27", "bonds_angstrom": {"N14": 1.866, "N42": 1.868, "N13": 1.916}, "bond_angles_degrees": [112.9, 119.3, 122.5]}, {"atom": "Ga23", "bonds_angstrom": {"H267": 1.738, "N8": 1.875, "N38": 1.898, "N5": 1.909}, "bond_angles_degrees": [98.5, 98.7, 108.7, 114.6, 116.4, 116.5]}, {"atom": "O251", "bonds_angstrom": {"Si206": 1.593, "Si192": 1.67}, "bond_angles_degrees": [124.1]}], "end": [{"atom": "H267", "bonds_angstrom": {"N8": 1.01}}, {"atom": "Si206", "bonds_angstrom": {"O160": 1.607, "O246": 1.611, "O251": 1.621, "Ga23": 2.447}, "bond_angles_degrees": [100.2, 104.3, 108.5, 109.9, 112.8, 119.4]}, {"atom": "Ga24", "bonds_angstrom": {"N12": 1.915, "N6": 1.959, "N39": 1.983, "O160": 2.059}, "bond_angles_degrees": [78.1, 96.4, 107.3, 114.8, 118.8, 137.9]}, {"atom": "Ga27", "bonds_angstrom": {"N42": 1.873, "N14": 1.885, "N13": 1.935}, "bond_angles_degrees": [112.4, 116.5, 121.0]}, {"atom": "Ga23", "bonds_angstrom": {"N38": 1.918, "N8": 1.944, "N5": 1.988, "Si206": 2.447}, "bond_angles_degrees": [86.9, 94.8, 102.7, 109.0, 110.1, 149.5]}, {"atom": "O251", "bonds_angstrom": {"Si206": 1.621, "Si192": 1.641}, "bond_angles_degrees": [123.6]}]}, "near_atoms_in_HSE06_angstrom": {"start": {"H267": [-0.55, 1.48, 0.38], "N8": [0.35, -1.11, 0.51], "Ga23": [-0.99, 0.01, 1.21], "Si206": [-0.74, 1.79, -1.2], "O251": [0.55, 1.04, -1.76], "Ga169": [0.22, -1.7, -1.44], "Ga26": [2.08, -0.49, 1.07], "O170": [-1.46, -1.14, -1.84], "O160": [-0.83, 3.32, -0.83], "N13": [2.51, 1.31, 0.29], "N5": [-2.74, -0.2, 0.48], "O246": [-2.17, 1.27, -1.64], "O172": [1.93, -1.14, -1.75], "Si209": [-2.66, -0.28, -1.31], "Si192": [2.11, 1.52, -1.46], "Ga20": [-0.04, -2.79, 1.33], "N38": [-0.94, 0.32, 3.08], "Ga27": [1.64, 2.72, 1.25], "N10": [3.45, -1.71, 0.48], "O255": [1.81, 3.09, -1.57], "Ga24": [-2.0, 3.66, 0.96], "N42": [1.28, 2.62, 3.08], "Ga56": [-0.52, 2.12, 3.69], "O253": [3.25, 1.21, -2.54], "N6": [-3.63, 2.95, 0.22], "N39": [-1.81, 3.39, 2.91]}, "top, those over 0.1 Å from the start": {"H267": [0.0, 0.0, 0.0], "Ga23": [-1.08, 0.06, 1.26], "Si206": [-0.59, 1.43, -0.8], "O170": [-1.41, -1.07, -1.77], "O160": [-0.38, 2.77, 0.15], "O246": [-2.05, 1.38, -1.48], "Si209": [-2.63, -0.19, -1.29], "Ga27": [1.39, 2.74, 1.12], "Ga24": [-1.93, 3.58, 1.01]}, "end, those over 0.1 Å from the start": {"H267": [0.47, -0.82, -0.26], "N8": [0.43, -0.89, 0.75], "Ga23": [-0.91, 0.44, 1.2], "Si206": [-0.68, 1.69, -0.89], "O251": [0.63, 1.04, -1.6], "Ga169": [0.21, -1.95, -2.23], "Ga26": [2.21, -0.36, 1.19], "O170": [-1.34, -1.27, -1.64], "O160": [-0.76, 3.28, -0.68], "N13": [2.59, 1.41, 0.33], "O246": [-2.01, 1.21, -1.66], "O172": [1.82, -1.32, -1.77], "Si209": [-2.56, -0.29, -1.26], "Si192": [2.15, 1.63, -1.4], "Ga20": [-0.02, -2.66, 1.3], "N38": [-0.91, 0.42, 3.12]}}, "other_routes_in_r²SCAN": ["Its end relaxed to the start's bonds, or most of the way.", "Its end relaxed to quite another structure."], "run_times": ["r²SCAN relaxation in our DFT code (266 atoms): 59 s on 16 vCPUs (AMD EPYC).", "r²SCAN single point with a search for lower states in our DFT code, 4 runs (266 atoms): 180 to 592 s each on 16 vCPUs (AMD EPYC, Intel Xeon).", "sketches of the reaction's routes from a model of springs: 5 s on 2 vCPUs (AMD EPYC).", "searches for saddles and their ends with a learned potential, and not DFT (266 atoms): 101 s on one shared H100.", "r²SCAN single point in our DFT code, 4 runs (266 atoms): 66 to 121 s each on 16 vCPUs (AMD EPYC, Intel Xeon).", "r²SCAN relaxation of a reaction's end in our DFT code, 10 runs (266 atoms): 93 to 397 s each on 16 vCPUs (AMD EPYC, Intel Xeon).", "r²SCAN elastic band in our DFT code, 2 runs (266 atoms): 1,146 to 1,414 s each on 16 vCPUs (AMD EPYC, Intel Xeon).", "HSE06 relaxation in our DFT code (266 atoms): 371 s on 16 vCPUs (AMD EPYC).", "HSE06 single point with a search for lower states in our DFT code (266 atoms): 41 s on one H200.", "HSE06 relaxation of a reaction's end in our DFT code, 2 runs (266 atoms): 287 to 862 s each on 16 vCPUs (AMD EPYC, Intel Xeon).", "HSE06 elastic band in our DFT code (266 atoms): 2,520 s on 32 vCPUs (AMD EPYC).", "HSE06 single point with a search for lower states in our DFT code, 3 runs (266 atoms): 839 to 1,619 s each on 32 vCPUs (AMD EPYC, Intel Xeon).", "HISS single point with a search for lower states in our DFT code, 3 runs (266 atoms): 977 to 2,495 s each on 32 vCPUs (AMD EPYC, Intel Xeon).", "HISS single point with a search for lower states in our DFT code (266 atoms): 93 s on one H200.", "r²SCAN displacements of hydrogen in our DFT code, 3 runs (266 atoms): 210 to 375 s each on 16 vCPUs (AMD EPYC)."]}